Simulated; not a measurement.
{"formula": "Ta3VMo", "space_group": "C2/m", "property": "electric field gradients and quadrupole couplings", "method": {"name": "r²SCAN", "program": "dft", "known_error": "In our tests on 74 crystals, none a known magnet or with a U, 83 quadrupole couplings lay typically 10% from the measured ones, but small ones can be far off, and in four salts with nearly degenerate d orbitals Fe's Mössbauer splittings were mostly 1.6 to 3 times too large."}, "notes": ["The gradients are for atoms at rest. Vzz is the tensor's principal value of largest size. A coupling is the size of eQVzz/h, for the isotope's tabulated quadrupole moment Q (Stone, IAEA, INDC(NDS)-0833, 2021). A site's number counts its element's sites in the structure's order.", "Spin–orbit coupling is left out, which can move the gradients at and beside Ta. In our tests it moved some heavy elements' by next to nothing, and Bi's in Bi₂Se₃ by over half.", "The gradients are those of the magnetic state, whose order, uneven filling of the orbitals or slight distortion can give a site a gradient or an asymmetry that the structure's symmetry forbids. Where it makes a site's atoms differ, the largest is given. An NQR line leaves out the hyperfine field of that order, which would split it.", "The remaining notes are on the crystal's structure and ground state.", "r²SCAN can give a metal moments that are too large, or that the real one lacks, and can choose the wrong order."], "caution": "Some of these results are doubtful; see the notes after them.", "values": {"sites": {"Ta1": {"Vzz_1e21_V_per_m2": -4.78, "asymmetry": 0.3, "isotope": "181Ta", "quadrupole_coupling_size_MHz": 366, "highest_NQR_line_MHz": 77.8}, "Ta2": {"Vzz_1e21_V_per_m2": -3.95, "asymmetry": 0.34, "isotope": "181Ta", "quadrupole_coupling_size_MHz": 303, "highest_NQR_line_MHz": 64.1}, "Ta3": {"Vzz_1e21_V_per_m2": 3.86, "asymmetry": 0.26, "isotope": "181Ta", "quadrupole_coupling_size_MHz": 296, "highest_NQR_line_MHz": 63.0}, "V": {"Vzz_1e21_V_per_m2": 0.81, "asymmetry": 0.43, "Vzz_axis": "at 78° to its shortest bond (to V)", "isotope": "51V", "quadrupole_coupling_size_MHz": 1.01, "highest_NQR_line_MHz": 0.213}, "Mo": {"Vzz_1e21_V_per_m2": 0.52, "asymmetry": 0.28, "isotope": "95Mo", "quadrupole_coupling_size_MHz": 0.279, "highest_NQR_line_MHz": 0.082}}}, "structure": {"cell": {"a": 13.261, "b": 4.547, "c": 5.607, "beta": 97.6}, "sites": [["Ta", "4i", 0.0065, 0, 0.2543], ["Ta", "4i", 0.202, 0, 0.6513], ["Ta", "4i", 0.395, 0, 0.0471], ["V", "4i", 0.4049, 0, 0.5433], ["Mo", "4i", 0.1994, 0, 0.1548]], "relaxed_in": "r²SCAN", "starting_structure": "a calculated one from the Alexandria database"}, "ground_state": {"method": "r²SCAN", "program": "dft", "energy_above_hull_meV_per_atom": 48, "magnetic_order": "antiferromagnetic"}, "notes_on_the_results": {"notes": ["By Löwdin's projections, V's d orbitals hold 3.88 electrons, and dxy + dx²−y² − (dxz + dyz)/2 − dz² is +0.06, with z along the axis of Vzz. These counts move charge from anions to cations, so they compare only between sites with like neighbours, and to about 0.03 electron. A positive imbalance makes Vzz more positive, but uneven p orbitals, which aren't counted, often outweigh it.", "At Ta1, Ta2, Ta3 and Mo, a coarser mesh of k-points may change the gradient by up to a quarter, or by 0.04 × 10²¹ V/m² where it is small."]}, "run_times": {"this_property": ["r²SCAN single point with electric field gradients, 2 runs (20 atoms, spin-polarised): 89 s (300 k-points) and 2.7 min (576 k-points) on 16 vCPUs (AMD EPYC).", "r²SCAN single point (20 atoms, 288 k-points, spin-polarised): 2.5 min on 16 vCPUs (AMD EPYC).", "Together these used 1.8 vCPU-hours."]}}